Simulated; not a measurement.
{"formula": "SrAu2(SO4)4", "space_group": "Fddd", "property": "orbital make-up of the electronic states", "method": {"name": "r²SCAN, with Löwdin's projections of the states", "program": "our DFT code", "known_error": "In our tests on 61 crystals, our DFT code and VASP agreed within 0.05 eV on a centre and 1 point on a share nine times in ten, but another choice of orbitals often changes a share by 10 to 60% of itself, and typically moves a centre by 0.1 eV, or by 0.3 for an early metal's d and 0.7 for a metal's p."}, "notes": ["Our DFT code projects the states on free atoms' orbitals, made orthogonal by Löwdin's method, and our own script averages over energy, so counts and shares are approximate.", "A shell's centre is the mean energy of the middle 80% of its filled states, over all its element's atoms, and its marks are the means around their 10% and 90% points. Its count includes its share of the bonds, so a formally empty shell has one too.", "What a shell has below the lowest energy that is counted, as in the 2s bands of N, O and F, is left out, so its count can be short.", "Energies are from the valence-band top, and states are counted down to −12 eV. A shell may have gaps between its marks, so its centre is a mean and needn't be a level. Weight in a distant band can pull a mark far out, and the centre too.", "The shares of the highest filled and the lowest empty state are means over any states that are degenerate with them. Those within 0.3 eV can differ, since a flatter band nearby can outweigh that state.", "The rest of the states lies in shells that aren't named, such as most elements' outer s, or in no orbital, as between the atoms. Most metals' empty p shells aren't projected on, so their neighbours' counts and shares take in part of that weight.", "The empty d shell of Sr is projected on for the shares, and not for the counts.", "The d shell of Sr is wide enough to take in part of the neighbours' states, so its weight in the filled states can be too high.", "These states are calculated without spin–orbit coupling, which would split Au 5d.", "The remaining notes are on the crystal's structure and ground state.", "In our tests on compounds of Rh, Ir, Pd, Pt or Au with oxygen or a halogen, the gap in r²SCAN was typically 30 to 50% narrower than HSE06's, which may itself be too wide."], "structure": {"origin_choice": 2, "cell": {"a": 9.839, "b": 15.754, "c": 19.2}, "sites": [["Sr", "8a", 0.125, 0.125, 0.125], ["Au", "16d", 0.5, 0.5, 0.5], ["S", "32h", 0.0483, 0.3054, 0.9897], ["O", "32h", 0.0268, 0.3674, 0.7127], ["O", "32h", 0.0734, 0.0134, 0.2127], ["O", "32h", 0.0831, 0.0383, 0.6992], ["O", "32h", 0.1011, 0.3224, 0.3127]], "relaxed_in": "r²SCAN", "starting_structure": "a calculated one from the Materials Cloud three-dimensional crystals database, as copied in the data set Massive Atomic Diversity"}, "values": {"filled_shells": {"Au 5d": {"electrons_per_atom": 8.9, "centre_eV": -3.45, "lower_mark_eV": -6.9, "upper_mark_eV": -1.4}, "S 3p": {"electrons_per_atom": 1.2, "centre_eV": -6.27, "lower_mark_eV": -8.4, "upper_mark_eV": -3.0}, "O 2p": {"electrons_per_atom": 4.8, "centre_eV": -3.18, "lower_mark_eV": -7.4, "upper_mark_eV": -0.7}}, "shares_within_0.3_eV_of_the_valence_band_top_percent": {"O 2p": 83, "Au 5d": 16, "the rest": 1}, "shares_within_0.3_eV_of_the_conduction_band_bottom_percent": {"O 2p": 51, "Au 5d": 40, "S 3p": 1, "the rest": 7}, "shares_of_the_highest_filled_state_percent": {"O 2p": 80, "Au 5d": 19, "the rest": 1}, "shares_of_the_lowest_empty_state_percent": {"O 2p": 48, "Au 5d": 41, "S 3p": 2, "Sr 4d": 1, "the rest": 8}}, "ground_state": {"method": "r²SCAN", "program": "our DFT code", "energy_above_hull_meV_per_atom": 0, "magnetic_order": "none"}, "run_times": {"this_property": ["Our DFT code, r²SCAN single point with density of states, 2 runs (46 atoms, 4×4×4 k-mesh, 8×8×8 k-mesh for the density of states): 1.7 to 2.2 min each on 16 vCPUs (AMD EPYC).", "Of these, the runs added for the analysis of the shells (methods run: r²SCAN) used 27 vCPU-minutes.", "Of these, the runs added for the analysis of the band edges (methods run: r²SCAN) used 35 vCPU-minutes.", "A calculation may also rest on runs that weren't added for it."]}}